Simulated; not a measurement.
{"formula": "ZrSiO4", "space_group": "I4_1/a", "property": "surface energy and band edges", "of": {"face": "(1 0 1)", "termination": "O, with Si at 0.34 Å, O at 0.72 Å, O at 1.13 Å and ZrO at 1.39 Å beneath it as cut"}, "method": {"name": "r²SCAN on a slab, with HSE06 for the band edges that are marked so", "program": "dft", "known_error": "In our tests on ten faces, ionisation energies were on average 0.4 eV off in HSE06 and 0.8 in r²SCAN, and up to 1.1 and 1.7 too low (MgO), and seven faces' affinities 0.3 and 0.4 eV off on average, and up to 0.9 and 1.2; the surface energy is untested."}, "notes": ["The band edges are the crystal's own, and leave out the face's states in the gap.", "The cut breaks 7.3 Si–O (1.65 Å) and 7.3 Zr–O (2.15 Å) bonds per nm², for the two new faces together.", "The slab is bare and stoichiometric. A learned potential (PET-OMat) chose its cut and starting positions, from which r²SCAN relaxed it, with its middle held. A reconstruction may have been missed.", "The remaining notes are on the crystal's structure and ground state.", "The measured crystal that matches it was made under high pressure, and may be only metastable at normal pressure.", "A real form can lie above another if it is made at high pressure or temperature. DFT can also misrank two forms, as r²SCAN puts rutile above anatase, and hcp Co above bcc.", "The gap in r²SCAN is typically 20 to 30% too narrow, by our tests."], "structure": {"origin_choice": 2, "cell": {"a": 4.739, "c": 10.534}, "sites": [["Zr", "4a", 0, 0.25, 0.125], ["Si", "4b", 0, 0.25, 0.625], ["O", "16f", 0.1569, 0.0087, 0.2977]], "relaxed_in": "r²SCAN", "starting_structure": "a measured one from the Crystallography Open Database", "slab": {"atoms": 60, "thickness_A": 21.6, "surface_cell": {"a": 4.74, "b": 6.24, "gamma": 112.3}}}, "values": {"surface_energy_J_per_m2": 1.69, "ionisation_energy_eV": 8.35, "electron_affinity_eV": 3.6, "ionisation_energy_hse06_eV": 9.19, "electron_affinity_hse06_eV": 3.21, "gap_at_face_eV": 4.09, "filled_surface_states_above_valence_top_eV": 0.66, "tensile_surface_stress_averaged_over_directions_N_per_m": -1.5, "outer_atoms_move_out_from_slab_middle_A": {"O": 0.01}}, "ground_state": {"method": "r²SCAN", "program": "dft", "energy_above_hull_meV_per_atom": 69, "magnetic_order": "none"}, "notes_on_the_results": {"notes": ["Relaxing forms new Si–O bonds of 1.76 Å in place of severed ones.", "Another cut of this face gives 1.72 J/m².", "The remaining notes are on the crystal's structure and ground state.", "The crystal lies 69 meV per atom above another structure of this formula, a measured one (COD 9005518) in space group I4_1/amd."]}, "run_times": {"this_property": ["The learned potential PET-OMat, first guess at the structure, which DFT may not use (12 atoms): 9 s on 4 vCPUs (AMD EPYC).", "The learned potential PET-OMat, screening and relaxations of candidate slabs, 3 runs (at most 128 atoms): from 73 s (1 face) to 6.8 min (12 faces) on 16 vCPUs, summing to 12 min.", "r²SCAN relaxation in a fixed cell, 8 runs (cell with vacuum): from 9 s (24 atoms, 16 k-points, 4 steps) to 20 s (60 atoms, 12 k-points, 7 steps) on 16 vCPUs (AMD EPYC), summing to 1.9 min.", "r²SCAN single point, 8 runs: from 5 s (12 atoms, 5×5×5 k-mesh) to 25 s (24 atoms, 25 k-points, cell with vacuum) on 4 vCPUs (AMD EPYC), summing to 90 s.", "r²SCAN single point, 7 runs (cell with vacuum): from 11 s (36 atoms, 25 k-points) to 29 s (72 atoms, 16 k-points) on 16 vCPUs (AMD EPYC), summing to 1.9 min.", "r²SCAN single point with band energies, 4 runs (cell with vacuum): from 15 s (36 atoms, 25 k-points, bands at 38 k-points) to 44 s (72 atoms, 16 k-points, bands at 20 k-points) on 16 vCPUs (AMD EPYC), summing to 2.1 min.", "r²SCAN single point with band energies, 2 runs (12 atoms, bands at 1 k-point): 7 s (4×4×4 k-mesh) and 7 s (75 k-points) on 4 vCPUs (AMD EPYC).", "HSE06 single point with band energies (12 atoms, 4×4×4 k-mesh, bands at 2 k-points): 12 s on 16 vCPUs (Intel Xeon).", "HSE06 single point, 4 runs (cell with vacuum): from 38 s (24 atoms, 9 k-points) to 3.0 min (48 atoms, 4 k-points) on 16 vCPUs (AMD EPYC), summing to 7.2 min.", "Together these used 6.7 vCPU-hours.", "These runs were for 4 cuts of its faces together."]}}